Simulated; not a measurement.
{"formula": "Mg2HfZr9", "space_group": "P4/mmm", "property": "orbital make-up of the electronic states", "method": {"name": "r²SCAN, with Löwdin's projections of the states", "program": "our DFT code", "known_error": "In our tests on 61 crystals, our DFT code and VASP agreed within 0.05 eV on a centre and 1 point on a share nine times in ten, but another choice of orbitals often changes a share by 10 to 60% of itself, and typically moves a centre by 0.1 eV, or by 0.3 for an early metal's d and 0.7 for a metal's p."}, "notes": ["Our DFT code projects the states on free atoms' orbitals, made orthogonal by Löwdin's method, and our own script averages over energy, so counts and shares are approximate.", "A shell's centre is the mean energy of the middle 80% of its filled states, over all its element's atoms, and its marks are the means around their 10% and 90% points. Its count includes its share of the bonds, so a formally empty shell has one too.", "Energies are from the Fermi level, and states are counted down to −17 eV. A shell may have gaps between its marks, so its centre is a mean and needn't be a level. Weight in a distant band can pull a mark far out, and the centre too.", "Densities of states are of both spins, and are converged to about 5%, except beside narrow peaks and in dips. Those at the Fermi level are averaged over about 0.1 eV, so beside a steep edge they take in its tail.", "The rest of the states lies in shells that aren't named, such as most elements' outer s, or in no orbital, as between the atoms. Most metals' empty p shells aren't projected on, so their neighbours' counts and shares take in part of that weight.", "These states are calculated without spin–orbit coupling, which would split Hf 5d."], "structure": {"cell": {"a": 4.508, "c": 13.435}, "sites": [["Mg", "2g", 0, 0, 0.3343], ["Hf", "1a", 0, 0, 0], ["Zr", "1c", 0.5, 0.5, 0], ["Zr", "2e", 0, 0.5, 0.5], ["Zr", "2h", 0.5, 0.5, 0.3378], ["Zr", "4i", 0, 0.5, 0.1655]], "relaxed_in": "r²SCAN", "starting_structure": "a calculated one from the Alexandria database"}, "values": {"filled_shells": {"Hf 5d": {"electrons_per_atom": 3.0, "centre_eV": -1.5, "lower_mark_eV": -2.7, "upper_mark_eV": -0.4}, "Zr 4d": {"electrons_per_atom": 3.2, "centre_eV": -1.3, "lower_mark_eV": -2.8, "upper_mark_eV": -0.3}}, "states_at_the_fermi_level_per_eV_per_atom": 1.09, "mean_states_per_eV_per_atom_in_ranges_from_the_fermi_level": {"−1.5 to 0 eV": 1.22, "−0.3 to 0 eV": 0.99, "0 to 0.3 eV": 1.02, "0 to 1.5 eV": 1.09}, "shares_at_the_fermi_level_percent": {"Zr 4d": 76, "Hf 5d": 5, "the rest": 19}, "states_at_the_fermi_level_per_eV_per_atom_of_its_element": {"Hf 5d": 0.61, "Zr 4d": 1.11}}, "ground_state": {"method": "r²SCAN", "program": "our DFT code", "energy_above_hull_meV_per_atom": 58, "magnetic_order": "none"}, "notes_on_the_results": {"notes": ["Within 1.5 eV of the Fermi level the density of states, per eV and atom and averaged over about 0.1 eV, is highest (1.47) at −1.30 eV. Within 1.5 eV of the Fermi level it is lowest (0.81) at +1.25 eV."]}, "run_times": {"this_property": ["Our DFT code, r²SCAN single point with density of states (12 atoms, 192 k-points, 1,125-point k-mesh for the density of states): 22 s on 16 vCPUs (AMD EPYC)."]}}